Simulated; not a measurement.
{"formula": "Ta4NbV", "space_group": "C2/m", "property": "magnetic ground state among collinear orders", "method": {"name": "r²SCAN", "program": "dft", "known_error": "On metals of V to Ni other than oxides and halides in our tests, it told rightly whether a magnet has a net moment or is an antiferromagnet in 82 of 96, made strong magnets' net moments 14% too large on average, and gave moments to 13 of 22 that have no magnetic order. Its competing phases and elements may have used any of our builds. Put on one zero, their energies agreed within 0.13 meV per atom in nine of ten, but about one magnetic run in fifty ended in another state."}, "notes": ["The moments are spins alone, and a site's is that within a sphere whose radius is about 0.4 of its atom's shortest bond.", "A label such as Ta1 counts that element's sites, in the structure's order.", "The values with spin–orbit coupling rest on a further run, with no atom moved and the spins started along c. All the others leave it out.", "Plain r²SCAN's moments in the antiferromagnetic metals that we tested were about right where the measured ones are large, but 1 to 2 μB too high where those are about 2 μB or less. Plain r²SCAN also gives moments, small or large, to many metals that have no magnetic order."], "caution": "Some of these results are doubtful; see the notes after them.", "values": {"magnetic_order": "antiferromagnetic", "kind_of_order_is_decided_in_this_method": true, "net_moment_μB_per_formula_unit": 0.0, "site_moments_μB": {"Ta1": [0.07, -0.07, 0.02, -0.02], "Ta2": [0.11, -0.11, 0.05, -0.05], "V": [1.45, -1.45]}, "with_spin_orbit": {"sizes_of_spin_moments_μB": {"V": 1.45}}, "without_it_on_the_same_k_points": {"sizes_of_spin_moments_μB": {"V": 1.45}}, "list_of_orders": [{"order": "the ground state's order (spins opposed in half of the V–V pairs at 3.25 Å, 1/4 at 5.43 Å and all at 6.52 Å)", "energy_meV_per_magnetic_atom": -60}, {"order": "spins opposed in half of the V–V pairs at 3.25 Å, 3/4 at 5.43 Å and all at 6.52 Å", "energy_meV_per_magnetic_atom": -54}, {"order": "spins opposed in all of the V–V pairs at 3.25 Å, half at 5.43 Å and all at 6.52 Å", "energy_meV_per_magnetic_atom": -46}, {"order": "spins opposed in all of the V–V pairs at 3.25 Å, half at 5.43 Å and none at 6.52 Å", "energy_meV_per_magnetic_atom": -38}, {"order": "parallel spins (1.1 μB on V)", "energy_meV_per_magnetic_atom": 0}]}, "structure": {"cell": {"a": 10.357, "b": 3.271, "c": 6.505, "beta": 108.36}, "sites": [["Ta", "4i", 0.3378, 0, 0.172], ["Ta", "4i", 0.3363, 0, 0.6654], ["Nb", "2a", 0, 0, 0], ["V", "2c", 0, 0, 0.5]], "relaxed_in": "r²SCAN", "starting_structure": "a calculated one from the Alexandria database"}, "ground_state": {"method": "r²SCAN", "program": "dft", "energy_above_hull_meV_per_atom": 49}, "notes_on_the_results": {"notes": ["By their coarse meshes of k-points, the list's energies can be several meV off.", "Spins are opposed in half of the V–V pairs at 3.27 Å.", "This is the lowest state found from ten collinear starts. The list's distances and energies, per V, are from rougher runs with fewer k-points, on the structure relaxed from parallel spins. With the two compared states relaxed and with the full k-points, this state lies 61 meV per V below parallel spins. The list leaves out further states, from −26 up.", "By our own fit to the orders' energies, the V–V pairs at 3.25 Å favour opposed spins, yet this order has half of them parallel. So a non-collinear order, which this search leaves out, is likely to be lower."]}}